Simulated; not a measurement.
{"formula": "TiO2", "space_group": "P4_2/mnm", "property": "a calculation that gave no result", "of": "the cohesive energy, and the share of it that comes from correlation", "method": {"name": "AFQMC on cohesion, starting from the crystal as relaxed in r²SCAN", "program": "Our DFT code; VASP 6.6.1", "in_general": "Auxiliary-field quantum Monte Carlo (AFQMC), without a constraint, in a supercell of up to 168 electrons, carried to the infinite crystal by Hartree–Fock and the random-phase approximation (RPA). It leaves out vibrations and spin–orbit coupling. Our DFT code does the random walk, with harder atomic datasets than a ground state's, at their own cutoff. VASP gives Hartree–Fock and the RPA. Our own scripts choose the supercells, extrapolate in the basis and the k-mesh, and add the parts."}, "notes": ["Its times may leave out other runs that it had begun."], "structure": {"cell": {"a": 4.597, "c": 2.953}, "sites": [["Ti", "2a", 0, 0, 0], ["O", "4f", 0.3046, 0.3046, 0]], "relaxed_in": "r²SCAN", "starting_structure": "a measured one from the Crystallography Open Database"}, "notes_on_the_results": {"notes": ["Our DFT code calculated the energy by auxiliary-field quantum Monte Carlo (AFQMC) for the structure that r²SCAN relaxed, in a supercell of 12 atoms at one k-point, with a basis made from PBEsol's orbitals. VASP carried it to the infinite crystal by the random-phase approximation (RPA) on Hartree–Fock orbitals. There is no value, since the walk, which has no constraint, lost its mean phase in this supercell, so that its energy may be off by more than its error. Its energies give a cohesive energy of 6.66 ± 0.12 eV per atom, which is too unsure to count as a value. On the same structure, Hartree–Fock gives 3.84 eV per atom, and with the RPA's correlation on its orbitals it gives 5.93."]}, "run_times": {"this_calculation": ["Our DFT code, PBEsol ground state (6 atoms, 45 k-points): 1 s on 4 vCPUs (Intel Xeon).", "Our DFT code, free-projection AFQMC energy with its PBEsol orbitals, 2 runs (1 k-point): 14 min (12 atoms, 64 correlated electrons, 208 orbitals, statistical error of 1.9 meV per atom) and 22 min (6 atoms, 32 correlated electrons, 368 orbitals, statistical error of 2.3 meV per atom) on 32 vCPUs (Intel Xeon).", "Our DFT code, free-projection AFQMC energy with its PBEsol orbitals, 2 runs (6 atoms, 1 k-point, 32 correlated electrons): 98 s (104 orbitals, statistical error of 2.1 meV per atom) and 9.1 min (192 orbitals, statistical error of 3.3 meV per atom) on 16 vCPUs (Intel Xeon)."]}}